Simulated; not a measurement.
{"formula": "Tl2Cu2SnS4", "space_group": "Ibam", "property": "Bader charges", "method": {"name": "r²SCAN, with Bader's analysis of the density", "program": "our DFT code", "known_error": "In our tests on over 100 crystals, our DFT code's and VASP's mean charges of an element differed by 0.01 e in the median, and by about 0.3 e at most, in perchlorates, where our DFT code's match a calculation with all the electrons."}, "notes": ["A Bader charge is not an oxidation state: in a salt it's usually smaller, and in an alloy it also counts how the atoms share the space.", "Our own script averages the atoms' charges, and gives any maximum of the density on a bond between two like atoms of a non-metal or metalloid to those atoms.", "The values leave out spin–orbit coupling.", "The remaining notes are on the crystal's structure and ground state.", "r²SCAN puts Cu's and Ag's filled d levels too high, so such a compound's gap is typically 0.6 to 1.1 eV too narrow, and can close.", "With spin–orbit coupling a gap in r²SCAN is usually too narrow, so it needn't be nearer the real one than the gap without."], "structure": {"cell": {"a": 5.29, "b": 11.503, "c": 13.614}, "sites": [["Tl", "8j", 0.2364, 0.3789, 0], ["Cu", "8g", 0, 0.2748, 0.25], ["Sn", "4a", 0, 0, 0.25], ["S", "16k", 0.2328, 0.1308, 0.1448]], "relaxed_in": "r²SCAN", "starting_structure": "a measured one from the Crystallography Open Database"}, "values": {"mean_charges_e": {"Tl": 0.64, "Cu": 0.49, "Sn": 1.55, "S": -0.95}, "mean_basin_volumes_Å3": {"Tl": 29.0, "Cu": 13.5, "Sn": 17.4, "S": 26.2}}, "ground_state": {"method": "r²SCAN", "program": "our DFT code", "energy_above_hull_meV_per_atom": 35, "magnetic_order": "none"}, "run_times": {"this_property": ["Our DFT code, r²SCAN single point with Bader charges (18 atoms, 135 k-points): 14 s on 16 vCPUs (AMD EPYC)."]}}